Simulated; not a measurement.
{"series": "Se on As's site in different crystals", "what_changes": "the host, in order of its band gap", "about": "These values are gathered from the members' own records, and the series may have further members that aren't given here. A pair of members is compared in the methods that have both. The methods disagree on it if two put it in opposite orders, each by more than any stated margin, and it's otherwise too close to tell if one is within that margin. Signs are counted likewise. A percentage is null where the mean size is within the margin. Agreement between methods doesn't show that they're right.", "quantities": [{"quantity": "the donor level, at which it stops being positive, in eV below the conduction-band bottom", "methods_and_checks": ["Each member is one guest atom in a supercell at one k-point, corrected for the cell's size, and usually by a larger cell in r²SCAN, which in narrow gaps has four. With VASP its structures were searched for in PBEsol and relaxed in r²SCAN, with rVV10 where that is named. The hybrids HSE06 and DD-RSH-CAM, in our DFT code, start mainly from those and from each other's, and r²SCAN's levels are set against HSE06's band edges, so the three aren't independent. Spin–orbit coupling is left out. Where an element has several sites, members may be on different ones. A value that isn't settled is left out, and the members' own records have further doubts. On 104 measured levels r²SCAN was 14% of the gap off on average, which passed our mark. It missed on 3d metals on a site and in Ge. On 105 measured levels HSE06 was 13% of the gap off on average, which passed our mark. It missed on 3d metals on a site, on interstitials and in Ge. On 98 measured levels DD-RSH-CAM was 16% of the gap off on average, which passed our mark. It missed on 3d metals on a site, on interstitials, in Ge, on single acceptors, on interstitial hydrogen and on 3d metals. The tests of the method as it's run here weren't blind: the calculation, and our rules for which values count, were refined after results on those cases had been seen, though nothing was fitted to them. In earlier blind tests against measurement, all three passed our mark on hydrogen and missed it on single donors, and r²SCAN passed it on 3d metals and missed it on single acceptors. A level in the gap is never negative, so the tally of signs says nothing here."], "members": [{"member": "InAs (F-43m)", "note": "A hydrogen-like model gives it in each method.", "r²SCAN+rVV10": 0.0, "HSE06": 0.0, "DD-RSH-CAM": 0.0}, {"member": "In3AlAs4 (P-43m)", "note": "A hydrogen-like model gives it in each method.", "r²SCAN+rVV10": 0.0, "HSE06": 0.0, "DD-RSH-CAM": 0.0}, {"member": "GaAs (F-43m)", "note": "A hydrogen-like model gives it in each method.", "r²SCAN": 0.01, "HSE06": 0.0, "DD-RSH-CAM": 0.0}, {"member": "Al2SbAs (P-4m2)", "note": "A hydrogen-like model gives it in each method.", "r²SCAN+rVV10": 0.02, "HSE06": 0.02, "DD-RSH-CAM": 0.02}, {"member": "Ga7AlAs8 (F-43m)", "note": "A hydrogen-like model gives it in each method.", "r²SCAN": 0.01, "HSE06": 0.0, "DD-RSH-CAM": 0.0}, {"member": "Al4Sb3As (P-43m)", "note": "A hydrogen-like model gives it in each method.", "r²SCAN+rVV10": 0.02, "HSE06": 0.02, "DD-RSH-CAM": 0.02}, {"member": "Ga3AlAs4 (P-43m)", "note": "A hydrogen-like model gives it in each method.", "r²SCAN": 0.01, "HSE06": 0.0, "DD-RSH-CAM": 0.0}, {"member": "BAs (F-43m)", "note": "A spread carrier makes it less sure in HSE06. It isn't settled in r²SCAN and DD-RSH-CAM.", "HSE06": 0.02}, {"member": "Al8SbAs7 (F-43m)", "note": "A hydrogen-like model gives it in each method.", "r²SCAN": 0.03, "HSE06": 0.03, "DD-RSH-CAM": 0.03}, {"member": "GaAlAs2 (P-4m2)", "note": "A hydrogen-like model gives it in each method.", "r²SCAN": 0.02, "HSE06": 0.02, "DD-RSH-CAM": 0.02}, {"member": "AlAs (F-43m)", "note": "A hydrogen-like model gives it in r²SCAN and HSE06. It isn't settled in DD-RSH-CAM.", "r²SCAN": 0.04, "HSE06": 0.04}, {"member": "InAl3As4 (P-43m)", "note": "A hydrogen-like model gives it in each method.", "r²SCAN": 0.05, "HSE06": 0.06, "DD-RSH-CAM": 0.06}], "agreement": {"margin": 0.05, "all methods": {"on_each_member's_sign": {"agree": 0, "disagree": 0, "too_close_to_tell": 11}, "on_each_pair's_order": {"agree": 2, "disagree": 0, "too_close_to_tell": 49}}, "DD-RSH-CAM against HSE06": {"on_each_member's_sign": {"agree": 1, "disagree": 0, "too_close_to_tell": 9}, "on_each_pair's_order": {"agree": 5, "disagree": 0, "too_close_to_tell": 40}, "mean_difference": 0.0, "mean_absolute_difference_as_percent_of_the_mean_size": null, "mean_absolute_difference_in_changes_between_members_as_percent_of_their_mean_size": null}, "r²SCAN against HSE06": {"on_each_member's_sign": {"agree": 0, "disagree": 0, "too_close_to_tell": 7}, "on_each_pair's_order": {"agree": 0, "disagree": 0, "too_close_to_tell": 21}, "mean_difference": 0.00286, "mean_absolute_difference_as_percent_of_the_mean_size": null, "mean_absolute_difference_in_changes_between_members_as_percent_of_their_mean_size": null}, "r²SCAN+rVV10 against HSE06": {"on_each_member's_sign": {"agree": 0, "disagree": 0, "too_close_to_tell": 4}, "on_each_pair's_order": {"agree": 0, "disagree": 0, "too_close_to_tell": 6}, "mean_difference": 0.0, "mean_absolute_difference_as_percent_of_the_mean_size": null, "mean_absolute_difference_in_changes_between_members_as_percent_of_their_mean_size": null}}}, {"quantity": "formation energy from the elements at 0 K, with the Fermi level in mid-gap, in eV", "methods_and_checks": ["The guest comes from its element at 0 K, and any atom that it replaces returns to its own, so no compound limits their chemical potentials. The Fermi level is in the middle of HSE06's gap, and each method has its own lowest charge there. The elements have r²SCAN's structures and magnetic orders in each method, but for weak moments and moves worth under 0.05 eV, and any change that r²SCAN found in a larger supercell is added in each. Unless it's noted otherwise, the r²SCAN and rev-vdW-DF2 values are VASP's, shifted by our DFT code's difference from it on single points in r²SCAN. The HSE06 value comes from the same code and supercells as its levels, with no dispersion forces. The rev-vdW-DF2 value comes from single points in VASP on r²SCAN's structures and spins, at each charge within 0.5 eV of the lowest in r²SCAN. HSE06's and rev-vdW-DF2's formation energies haven't been checked against measurements."], "members": [{"member": "InAs (F-43m)", "r²SCAN+rVV10": -0.89, "HSE06": -0.91, "rev-vdW-DF2": -0.84}, {"member": "In3AlAs4 (P-43m)", "r²SCAN+rVV10": -0.7, "HSE06": -0.72, "rev-vdW-DF2": -0.66}, {"member": "GaAs (F-43m)", "r²SCAN": -0.1, "HSE06": -0.17, "rev-vdW-DF2": -0.09}, {"member": "Al2SbAs (P-4m2)", "r²SCAN+rVV10": -0.28, "HSE06": -0.24, "rev-vdW-DF2": -0.27}, {"member": "Ga7AlAs8 (F-43m)", "r²SCAN": -0.15, "HSE06": -0.21, "rev-vdW-DF2": -0.14}, {"member": "Al4Sb3As (P-43m)", "r²SCAN+rVV10": -0.14, "HSE06": -0.1, "rev-vdW-DF2": -0.13}, {"member": "Ga3AlAs4 (P-43m)", "r²SCAN": -0.14, "HSE06": -0.19, "rev-vdW-DF2": -0.12}, {"member": "BAs (F-43m)", "r²SCAN": 1.38, "HSE06": 1.38, "rev-vdW-DF2": 1.35}, {"member": "Al8SbAs7 (F-43m)", "r²SCAN": -0.37, "HSE06": -0.35, "rev-vdW-DF2": -0.34}, {"member": "GaAlAs2 (P-4m2)", "r²SCAN": -0.2, "HSE06": -0.24, "rev-vdW-DF2": -0.18}, {"member": "AlAs (F-43m)", "r²SCAN": -0.37, "HSE06": -0.37, "rev-vdW-DF2": -0.34}, {"member": "InAl3As4 (P-43m)", "r²SCAN": -0.27, "HSE06": -0.28, "rev-vdW-DF2": -0.23}], "agreement": {"margin": 0.1, "all methods": {"on_each_member's_sign": {"agree": 10, "disagree": 0, "too_close_to_tell": 2}, "on_each_pair's_order": {"agree": 42, "disagree": 0, "too_close_to_tell": 24}}, "rev-vdW-DF2 against HSE06": {"on_each_member's_sign": {"agree": 10, "disagree": 0, "too_close_to_tell": 2}, "on_each_pair's_order": {"agree": 42, "disagree": 0, "too_close_to_tell": 24}, "mean_difference": 0.0342, "mean_absolute_difference_as_percent_of_the_mean_size": 11.4, "mean_absolute_difference_in_changes_between_members_as_percent_of_their_mean_size": 9.7}, "r²SCAN against HSE06": {"on_each_member's_sign": {"agree": 7, "disagree": 0, "too_close_to_tell": 1}, "on_each_pair's_order": {"agree": 16, "disagree": 0, "too_close_to_tell": 12}, "mean_difference": 0.0262, "mean_absolute_difference_as_percent_of_the_mean_size": 7.8, "mean_absolute_difference_in_changes_between_members_as_percent_of_their_mean_size": 8.3}, "r²SCAN+rVV10 against HSE06": {"on_each_member's_sign": {"agree": 3, "disagree": 0, "too_close_to_tell": 1}, "on_each_pair's_order": {"agree": 6, "disagree": 0}, "mean_difference": -0.01, "mean_absolute_difference_as_percent_of_the_mean_size": 6.1, "mean_absolute_difference_in_changes_between_members_as_percent_of_their_mean_size": 8.2}}}]}